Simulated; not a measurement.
{"formula": "SrRh2SnSb", "space_group": "P4/nmm", "property": "electric field gradients and quadrupole couplings", "method": {"name": "r²SCAN", "program": "dft", "known_error": "In our tests on 74 crystals, 83 quadrupole couplings of various elements lay typically 10% from the measured ones, and within 25% four times in five, though small ones can be far off."}, "notes": ["The gradients are for atoms at rest. Vzz is the tensor's principal value of largest size. A coupling is the size of eQVzz/h, for the isotope's tabulated quadrupole moment Q (Stone, IAEA, INDC(NDS)-0833, 2021). A site's number counts its element's sites in the structure's order.", "Spin–orbit coupling is left out, which can move the gradients at and beside Sn and Sb. In our tests it moved some heavy elements' by next to nothing, and Bi's in Bi₂Se₃ by over half."], "values": {"sites": {"Sr": {"Vzz_1e21_V_per_m2": 0.52, "asymmetry": 0.0, "isotope": "87Sr", "quadrupole_coupling_size_MHz": 3.82, "highest_NQR_line_MHz": 0.636}, "Rh1": {"Vzz_1e21_V_per_m2": null}, "Rh2": {"Vzz_1e21_V_per_m2": -4.6, "asymmetry": 0.0}, "Sn": {"Vzz_1e21_V_per_m2": -6.53, "asymmetry": 0.0}, "Sb": {"Vzz_1e21_V_per_m2": -18.3, "asymmetry": 0.0, "Vzz_axis": "along c", "isotope": "121Sb", "quadrupole_coupling_size_MHz": 241, "highest_NQR_line_MHz": 72.3}}}, "structure": {"origin_choice": 2, "cell": {"a": 4.612, "c": 10.463}, "sites": [["Sr", "2c", 0.25, 0.25, 0.2479], ["Rh", "2a", 0.75, 0.25, 0], ["Rh", "2c", 0.25, 0.25, 0.6202], ["Sn", "2c", 0.25, 0.25, 0.8746], ["Sb", "2b", 0.75, 0.25, 0.5]], "relaxed_in": "r²SCAN", "starting_structure": "a calculated one from the Open Quantum Materials Database"}, "ground_state": {"method": "r²SCAN", "program": "dft", "energy_above_hull_meV_per_atom": 39, "magnetic_order": "none"}, "notes_on_the_results": {"notes": ["In 10²¹ V/m², Vzz comes out as −0.11 (asymmetry 0.00) at Rh1. That isn't given as a value, since it changes much with the k-points.", "By Löwdin's projections, Sb's p orbital along the axis of Vzz holds 1.25 electrons, and the two across it 1.03 each on average. These counts move charge from anions to cations, so they compare only between sites with like neighbours, and to about 0.03 electron. In our tests such counts followed large changes of a gradient, but not always those of about 10%.", "At Sr, Rh2 and Sn, a coarser mesh of k-points may change the gradient by up to a quarter, or by 0.04 × 10²¹ V/m² where it is small.", "The remaining notes are on the crystal's structure and ground state.", "The crystal lies 39 meV per atom above another structure of this formula, one from OQMD in space group P4/nmm too but with its atoms arranged differently."]}, "run_times": {"this_property": ["r²SCAN single point with electric field gradients (10 atoms, 1,800 k-points): 10 s on 16 vCPUs (AMD EPYC).", "r²SCAN single point with electric field gradients (10 atoms, 800 k-points): 61 s on 4 vCPUs (Intel Xeon).", "r²SCAN single point (10 atoms, 384 k-points): 47 s on 4 vCPUs (Intel Xeon).", "Together these used 9.9 vCPU-minutes."]}}